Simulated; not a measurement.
{"formula": "Cs2Rb2PuO6", "space_group": "C2/m", "property": "refractive index and optical absorption", "method": {"name": "r²SCAN by independent particles, moved to HSE06's gap, without excitons, local fields, phonons or spin–orbit coupling", "program": "dft", "known_error": "In our tests on 54 crystals with direct gaps over 1.2 eV, it missed the refractive index measured below the gap by 3% on average, while Abbe numbers were about a quarter too high, and absorption near the edge was often only half the measured."}, "notes": ["The onsets share the error of HSE06's gap. In our three tests on gaps that end in an empty f level, HSE06 without spin–orbit coupling lay 0 to 1.1 eV above the measured optical gap.", "Coordinates of k are in the reciprocal axes of the conventional cell.", "The remaining notes are on the crystal's structure and ground state.", "The ground state's two gaps alone don't show whether spin–orbit coupling has inverted the bands.", "Where empty 5f levels set the gap, that in r²SCAN can be far narrower than a hybrid functional's, and we haven't tested it against measurement.", "With spin–orbit coupling a gap in r²SCAN is usually too narrow, unless the bands are inverted, so it needn't be nearer the real one than the gap without."], "caution": "Some of these results are doubtful; see the notes after them.", "values": {"refractive_index_at_long_wavelengths": 1.82, "electronic_permittivity": 3.32, "refractive_index_at_589_nm": 1.89, "refractive_index_at_589_nm_by_polarisation": {"at 9° from a": 1.86, "nearly perpendicular to the ab plane": 1.89, "along b": 1.9}, "birefringence_at_long_wavelengths": 0.031, "birefringence_at_589_nm": 0.036, "abbe_number": null, "onset_of_direct_absorption_at_1_per_μm_eV": 3.77, "onset_above_band_gap_eV": 1.18, "onset_of_direct_absorption_at_10_per_μm_eV": 3.92, "direct_absorption_at_589_nm_per_μm": 0, "efficiency_of_an_ideal_solar_cell_0.5_μm_thick_by_direct_absorption_percent": 1.4}, "structure": {"cell": {"a": 7.037, "b": 11.195, "c": 6.938, "beta": 110.07}, "sites": [["Cs", "4g", 0, 0.1824, 0], ["Rb", "4h", 0, 0.3449, 0.5], ["Pu", "2c", 0, 0, 0.5], ["O", "4i", 0.1648, 0, 0.318], ["O", "8j", 0.1728, 0.1256, 0.6697]], "relaxed_in": "r²SCAN", "starting_structure": "a calculated one from the Alexandria database"}, "ground_state": {"method": "r²SCAN", "program": "dft", "energy_above_hull_meV_per_atom": 106, "magnetic_order": "none"}, "notes_on_the_results": {"notes": ["Every transition is moved up by 1.83 eV, which makes the least direct gap 2.59 eV, as in HSE06. That is also its band gap.", "The transition across r²SCAN's least direct gap, at the zone-boundary point k = (0.5, 0.5, −0.5), is forbidden or nearly so: its Kane energy 2|p|²/m is under 0.01 eV. No transition at that point up to 3.0 eV higher has a mean Kane energy of 1 eV.", "Direct absorption that is under 1 per μm, but can still matter in a thick piece, begins at the least direct gap of 2.59 eV.", "The polarisations' onsets lie close together: their spread, from where one reaches 1 per μm to where all do, is 0.05 eV.", "Up to 10 eV, the mean ε₂, smoothed by 0.1 eV, has peaks of 6.5 at 4.2 eV, 3.4 at 6.5 eV, 6.2 at 7.2 eV and 6.8 at 8.5 eV.", "The mean index rises by 0.0575 from 656 to 486 nm, for an Abbe number of 15.4, which doesn't count, since the crystal absorbs at or near those wavelengths.", "Sunlight (AM1.5G) offers 5.2 mA/cm² above the band gap of 2.59 eV, of which a film 500 nm thick on a mirror, with no reflection at its front, absorbs 0.7. With only the radiative loss of a perfect absorber with that gap, a film's efficiency would be 1.4%. That is as uncertain as the absorption near the edge.", "The shift exceeds the gap that it corrects, so the strength of the absorption near the edge is uncertain. If p, d or f levels of Pu form a band edge, spin–orbit coupling mixes them, which can brighten a weak or forbidden transition, though not one that parity forbids. r²SCAN misplaces the f levels of Pu, so the transitions from or to them are unreliable.", "Spin–orbit coupling, which is left out, narrows the least direct gap by 0.41 eV, and may move the onsets by as much. A solar cell's efficiency could be far from this one."]}, "run_times": {"this_property": ["HSE06 single point with band energies (11 atoms, 63 k-points, bands at 5 k-points): 3.2 min on 16 vCPUs (Intel Xeon).", "r²SCAN single point with independent-particle optics, 2 runs (11 atoms, 135 k-points): 52 s (1 k-point for the optics, 29 empty bands) and 13 min (60 empty bands, k·p interpolation between the k-points) on 4 vCPUs (Intel Xeon).", "Together these used 1.8 vCPU-hours."]}}